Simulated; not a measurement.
{"title": "H₂O breaking the last Ge–Si back bond of (*Si)GeHF₂, on Si(111), with one H on each top Si atom", "sort": "cleavage of the last back bond", "process": "chemical etching, by neutral molecules or atoms in a vacuum, with no ions, light or solvent", "equation": "(*Si)GeHF₂ + H₂O(g) → *SiH + GeHF₂(OH)(g)", "notation": "A star marks an atom that is bound to the rest of the solid, a dot a dangling bond, and (g) one molecule or atom in the gas.", "surface": "Si(111), with one H on each top Si atom. In place of one H, a further Ge atom with H, F and F was bound to the surface.", "molecules": ["H₂O, water"], "series": [{"series": "A molecule breaks one of a surface atom's bonds (the proton's relay: none; the surface: Si(111), with one H on each top Si atom; the site: 1; the bond: to *Si (a back bond); the atom's end groups: HF₂; the atom's bonds to the solid: 1; the added atom: Ge)", "what_changes": "the etchant", "here": "H₂O"}, {"series": "A molecule breaks one of a surface atom's bonds (the etchant: H₂O; the proton's relay: none; the surface: Si(111), with one H on each top Si atom; the site: 1; the bond: to *Si (a back bond); the atom's bonds to the solid: 1; the added atom: Ge)", "what_changes": "the atom's end groups", "here": "HF₂"}], "method": {"slab": "The slab was cut from the bulk crystal, with 3 bilayers and an H-capped back. The lowest bilayer and its H are held. For this record DFT relaxed all but the 27 held atoms of the slab's 75 (GeSi₅₄H₁₈F₂), in a periodic cell of 11.53 by 11.53 Å at 120° (1.15 nm²) that is 27.5 Å high.", "dft": "Plane-wave PAW DFT, with a cutoff of 570 eV (around which the plane waves fade out), a 2×2 mesh of k-points shifted from Γ by 0.5 and 0.5 of a step, Gaussian smearing of 0.01 eV and a dipole correction. Each gas is one molecule in a box, at the same cutoff. Structures were converged on r²SCAN+rVV10's own forces, to 0.03 eV/Å unless a doubt says otherwise, by our optimiser, in which a learned potential only chooses the next point. Each energy is then a single point with a search for lower electronic states, magnetic ones included. The values in HSE06-D3(BJ), rev-vdW-DF2, RPBE and ωB97M-V are such single points on r²SCAN+rVV10's structures, and not those methods' own minima or saddles. RPBE has no dispersion term, so can put a state that dispersion binds, as it does a large adsorbed molecule, far too high.", "search": "Paths were searched with the potential PET-MAD (PET-MAD-S 1.6, learned from r²SCAN without spin), with D3(BJ) added. From 1 choice of reacting atoms it relaxed 112 poses with the bonds half made, tried to climb from 16 of them to saddles, and drove the bonds from 10 other starts, and found 26 paths, repeats included. 4 of the lowest paths were then tried in DFT. The record gives one that runs downhill from the gas if there is one, and otherwise the lowest, preferring those without side reactions. Each saddle has a negative curvature in DFT, and was followed down on both sides. A lower path, or another reaction altogether, may exist. Any barrier between the gas and the path's start wasn't searched for in DFT. Beside those counts, a second search from 34 new starts, with another learned potential, offered DFT one further path. The lowest product was also sought by a second search, from new starts.", "clusters": "A value “on a cluster” is the slab's in ωB97M-V, plus the named method's less ωB97M-V's on H12F2GeOSi4, which is cut from each structure around the reacting atoms, with H on its 9 cut bonds. A gas is its own cluster. Those runs are the DFT code's, all-electron and scalar-relativistic, with the functionals in x2c-TZVPPall with added diffuse functions, and with no counterpoise correction. CCSD(T) is on restricted Hartree–Fock orbitals, with a frozen core and frozen natural orbitals, in x2c-TZVPPall, and MP2 adds the step to x2c-QZVPPall with diffuse functions, without extrapolating. Whatever the cluster leaves out, such as most of a molecule's binding by dispersion, stays the hybrid's. As a test of the cut, the change from r²SCAN+rVV10 to ωB97M-V in the barrier differs by 0.01 eV between cluster and slab, or 1% of that value.", "zero_point_terms": "They are harmonic, from the vibrations of 11 atoms at and around the reacting bonds, with all the others held.", "warnings": "The optimiser's points go through the program's interface for dynamics, which can warn of a trajectory's energy whenever the search jumps to an unrelated structure. A real change of electronic state at a given structure shows against its single point, and is then listed as a doubt."}, "known_errors": ["Where 17 saddles from the same search were set against experiments, mostly for small molecules on silicon and metals, r²SCAN+rVV10's energy from the gas was off by 0.38 eV on average (70% of their mean size), and too low in 16. Against seven measured activation energies of eliminations from silanes, halodisilanes and germanes in the gas, r²SCAN+rVV10 with zero-point terms was off by 0.18 eV on average (8%), and missed our mark on the changes between like reactions (0.28 eV off, or about 100% of their mean size). On those molecules ωB97M-V (7%) and CCSD(T) (5%) met our marks. The highest step of one atom's removal didn't predict the measured activation energies of eight whole etches of Si and SiO₂, and missed our mark. Three of those, all by halogens or their atoms, had a stage for which no path to a stable product was found, and the other five were off by 0.8 eV on average (about 80%).", "In a random 44 steps with a whole barrier, a harder search from another seed moved that by a mean 0.04 eV (3%), and lowered no highest saddle by over 0.05 eV, but in two it found only a barrier 0.3 or 0.5 eV (5 or 48%) higher. Of eight with a partial or stray path, it lowered one by 1.05 eV (75% of those barriers' mean). Of 11 with no barrier, it gave a saddle in one. ", "Energies are electronic ones, extrapolated to no smearing, with no zero-point, thermal or entropy terms and no spin–orbit coupling. They hold for this slab and coverage, and the slab's size wasn't varied for this case."], "reacting_bonds": {"mechanism_searched": "The reacting Ge atom gains OH, and the Si atom from which it parts gains H.", "site_and_mechanism": "directly", "bonds_to_form": ["Ge72–O76", "Si46–H77"], "bonds_to_break": ["O76–H77", "Ge72–Si46"]}, "outcome": "One saddle was found on the path.", "values": [{"quantity": "barrier", "definition": "The energy of the saddle less that of the path's start.", "eV": {"r²SCAN+rVV10": 1.91, "CCSD(T) on a cluster": 2.18, "HSE06-D3(BJ)": 1.97, "rev-vdW-DF2": 1.85, "RPBE": 1.82, "ωB97M-V": 2.15}, "agreement": "The slab's 4 methods with dispersion span 0.30 eV, or 16% of r²SCAN+rVV10's value.", "zero_point_term_to_add_eV": {"r²SCAN+rVV10": -0.15}}, {"quantity": "saddle's energy from the gas", "definition": "The energy of the saddle less that of the reactants apart. It's negative where the saddle lies below the gas's level.", "eV": {"r²SCAN+rVV10": 1.61, "CCSD(T) on a cluster": 1.93, "HSE06-D3(BJ)": 1.74, "rev-vdW-DF2": 1.63, "RPBE": 1.95, "ωB97M-V": 1.86}, "agreement": "The slab's 4 methods with dispersion agree on the sign, and span 0.25 eV, or 16% of r²SCAN+rVV10's value. RPBE, without dispersion, has the same sign as r²SCAN+rVV10.", "zero_point_term_to_add_eV": {"r²SCAN+rVV10": -0.06}}, {"quantity": "reverse barrier", "definition": "The energy of the saddle less that of the path's end.", "eV": {"r²SCAN+rVV10": 1.68, "CCSD(T) on a cluster": 2.04, "HSE06-D3(BJ)": 1.68, "rev-vdW-DF2": 1.6, "RPBE": 1.84, "ωB97M-V": 1.95}, "agreement": "The slab's 4 methods with dispersion span 0.35 eV, or 21% of r²SCAN+rVV10's value.", "zero_point_term_to_add_eV": {"r²SCAN+rVV10": -0.06}}, {"quantity": "largest rise", "definition": "Each method's own largest rise from one state to a later one, between the reactants and the products, among the states that it calculated. In r²SCAN+rVV10 it's from the path's start to the saddle.", "eV": {"r²SCAN+rVV10": 1.91, "CCSD(T) on a cluster": 2.18, "HSE06-D3(BJ)": 1.97, "rev-vdW-DF2": 1.85, "RPBE": 1.95, "ωB97M-V": 2.15}, "agreement": "The slab's 4 methods with dispersion span 0.30 eV, or 16% of r²SCAN+rVV10's value.", "zero_point_term_to_add_eV": {"r²SCAN+rVV10": -0.15}}, {"quantity": "adsorption energy", "definition": "The energy of the path's start less that of the reactants apart. It's negative where the gas binds, before it reacts. Only places near the reacting sites were searched.", "eV": {"r²SCAN+rVV10": -0.3, "CCSD(T) on a cluster": -0.25, "HSE06-D3(BJ)": -0.22, "rev-vdW-DF2": -0.22, "RPBE": 0.13, "ωB97M-V": -0.29}, "agreement": "The slab's 4 methods with dispersion agree on the sign, and span 0.08 eV, or 27% of r²SCAN+rVV10's value. RPBE, without dispersion, has the opposite sign to r²SCAN+rVV10.", "zero_point_term_to_add_eV": {"r²SCAN+rVV10": 0.08}}, {"quantity": "reaction energy", "definition": "The energy of the products apart less that of the reactants apart. It's negative where the step releases energy. The surface after was relaxed from this path's end, and may not be in its lowest form.", "eV": {"r²SCAN+rVV10": 0.12, "CCSD(T) on a cluster": 0.1, "HSE06-D3(BJ)": 0.32, "rev-vdW-DF2": 0.21, "RPBE": -0.04, "ωB97M-V": 0.13}, "agreement": "The slab's 4 methods with dispersion agree on the sign, and span 0.20 eV, or 167% of r²SCAN+rVV10's value. RPBE, without dispersion, has the opposite sign to r²SCAN+rVV10.", "zero_point_term_to_add_eV": {"r²SCAN+rVV10": -0.01}}, {"quantity": "reaction energy before anything leaves", "definition": "The energy of the path's end less that of the reactants apart.", "eV": {"r²SCAN+rVV10": -0.07, "CCSD(T) on a cluster": -0.12, "HSE06-D3(BJ)": 0.06, "rev-vdW-DF2": 0.03, "RPBE": 0.11, "ωB97M-V": -0.09}, "agreement": "The slab's 4 methods with dispersion disagree on the sign, and span 0.15 eV. RPBE, without dispersion, has the opposite sign to r²SCAN+rVV10.", "zero_point_term_to_add_eV": {"r²SCAN+rVV10": 0.0}}, {"quantity": "desorption energy of what leaves", "definition": "The energy of the products apart less that of the path's end. It includes the surface's relaxation afterwards, and no barrier to it was searched for.", "eV": {"r²SCAN+rVV10": 0.19, "CCSD(T) on a cluster": 0.21, "HSE06-D3(BJ)": 0.26, "rev-vdW-DF2": 0.17, "RPBE": -0.15, "ωB97M-V": 0.22}, "agreement": "The slab's 4 methods with dispersion agree on the sign, and span 0.09 eV, or 47% of r²SCAN+rVV10's value. RPBE, without dispersion, has the opposite sign to r²SCAN+rVV10.", "zero_point_term_to_add_eV": {"r²SCAN+rVV10": -0.01}}], "rate_constants": {"about": "log₁₀ of rates in s⁻¹ over one saddle at one site, by harmonic transition-state theory. Each takes its method's energies, and r²SCAN+rVV10's quantum vibrations of the atoms that the zero-point terms cover, with those under 50 cm⁻¹ raised to that. The spread is that of the methods with dispersion. It isn't the whole error, since tunnelling, other paths, anharmonic motion and the other atoms' entropy are left out. None is given where a barrier is too low for the theory, or from a molecule that the method binds by under 3kT. They haven't been checked against measurements, and aren't rates of growth or etching.", "tables": [{"of": "From the gas over the saddle. It's for a free site and an ideal gas at 1 Torr, and holds while adsorbed molecules mostly desorb again. None is given where they would mostly fill the site.", "rates": [{"celsius": 25, "log10_per_second": {"r²SCAN+rVV10": -23.4, "CCSD(T) on a cluster": -28.8, "HSE06-D3(BJ)": -25.7, "rev-vdW-DF2": -23.8, "RPBE": -29.2, "ωB97M-V": -27.6}, "spread_in_decades": 5.4}, {"celsius": 250, "log10_per_second": {"r²SCAN+rVV10": -12.3, "CCSD(T) on a cluster": -15.4, "HSE06-D3(BJ)": -13.6, "rev-vdW-DF2": -12.6, "RPBE": -15.6, "ωB97M-V": -14.7}, "spread_in_decades": 3.1}, {"celsius": 600, "log10_per_second": {"r²SCAN+rVV10": -6.2, "CCSD(T) on a cluster": -8.1, "HSE06-D3(BJ)": -7.0, "rev-vdW-DF2": -6.4, "RPBE": -8.2, "ωB97M-V": -7.7}, "spread_in_decades": 1.9}]}, {"of": "From the path's start over the saddle. The molecule can desorb instead, so this doesn't rank gases by how readily they react.", "rates": [{"celsius": 25, "log10_per_second": {"r²SCAN+rVV10": -17.4, "CCSD(T) on a cluster": -21.9, "HSE06-D3(BJ)": -18.4, "rev-vdW-DF2": -16.5, "RPBE": null, "ωB97M-V": -21.5}, "spread_in_decades": 5.4}, {"celsius": 250, "log10_per_second": {"r²SCAN+rVV10": -4.7, "CCSD(T) on a cluster": -7.2, "HSE06-D3(BJ)": -5.2, "rev-vdW-DF2": -4.1, "RPBE": null, "ωB97M-V": -7.0}, "spread_in_decades": 3.1}]}, {"of": "Backwards from the path's end over the saddle. The molecule can desorb instead, so this doesn't rank gases by how readily they react.", "rates": [{"celsius": 25, "log10_per_second": {"r²SCAN+rVV10": -15.2, "CCSD(T) on a cluster": -21.4, "HSE06-D3(BJ)": -15.3, "rev-vdW-DF2": -13.9, "RPBE": null, "ωB97M-V": -19.8}, "spread_in_decades": 7.5}, {"celsius": 250, "log10_per_second": {"r²SCAN+rVV10": -3.4, "CCSD(T) on a cluster": -7.0, "HSE06-D3(BJ)": -3.5, "rev-vdW-DF2": -2.7, "RPBE": null, "ωB97M-V": -6.0}, "spread_in_decades": 4.3}, {"celsius": 600, "log10_per_second": {"r²SCAN+rVV10": null, "CCSD(T) on a cluster": null, "HSE06-D3(BJ)": 2.8, "rev-vdW-DF2": null, "RPBE": null, "ωB97M-V": null}}]}]}, "notes": ["A separate search over sites and conformers found no product of this equation alone that lies more than 0.05 eV below this path's.", "HSE06-D3(BJ)'s values are less sure, since the program warned of the saddle (dispersion reference change)."], "states": {"about": "All of these are r²SCAN+rVV10's, unless a key names another method. An atom's number is its place in the cell, and a bonded neighbour is any atom within about 1.3 times the sum of the covalent radii, which at a saddle can be a mere contact. Energies count from the surface before the step, with any arriving gas far away. An imaginary wavenumber is from DFT's curvature along a direction that the optimiser's model gave, so its size is a lower limit. Stiff vibrations are the harmonic ones above 1300 cm⁻¹, of the atoms around the reacting bonds alone. Bader's charges are left out where their basins were doubtful, and on a slab with covalent bonds between like atoms, where their signs can mislead. Löwdin's are on another scale, and are too positive by the electrons that their orbitals miss, as their mean shows. A slab's gap and edges are those of the whole thin slab at its k-points, surface states and underside included, so they aren't the material's own. Those points omit Γ, so they can overstate even the slab's gap, and serve only to compare states. Where a molecule has no bound empty level, its LUMO is a state of its box. The dipole is the whole cell's, and is positive where its positive end is on top.", "in_order": [{"state": "the surface before the step", "is": "a minimum", "lengths_Å": {"Ge72–Si46": 2.37}, "stiff_vibrations_per_cm": [2119], "bonded_neighbours_Å": {"Si46": "Si37 2.34, Si43 2.34, Si45 2.35, Ge72 2.37", "Ge72": "H73 1.53, F75 1.74, F74 1.74, Si46 2.37"}, "loewdin_charges_e": {"Si46": 0.0, "Ge72": 1.16, "mean of all atoms": 0.04}, "gap_eV": {"r²SCAN+rVV10": 1.42, "HSE06-D3(BJ)": 1.85}, "band_edges_from_the_vacuum_eV": {"r²SCAN+rVV10": {"highest_filled": -5.49, "lowest_empty": -4.07}, "HSE06-D3(BJ)": {"highest_filled": -5.74, "lowest_empty": -3.89}}, "dipole_e_Å": -0.28}, {"state": "the arriving gas", "is": "a molecule of H₂O", "lengths_Å": {"O76–H77": 0.96}, "stiff_vibrations_per_cm": [1643, 3811, 3912], "bonded_neighbours_Å": {"O76": "H77 0.96, H78 0.96", "H77": "O76 0.96"}, "loewdin_charges_e": {"O76": -0.73, "H77": 0.43, "mean of all atoms": 0.04}, "homo_lumo_gap_eV": {"r²SCAN+rVV10": 7.22, "HSE06-D3(BJ)": 7.97}}, {"state": "the path's start", "is": "a minimum", "energy_eV": -0.3, "lengths_Å": {"Ge72–O76": 2.69, "Si46–H77": 4.01, "O76–H77": 0.96, "Ge72–Si46": 2.39}, "stiff_vibrations_per_cm": [1611, 2162, 3751, 3859], "bonded_neighbours_Å": {"Si46": "Si37 2.34, Si43 2.35, Si45 2.35, Ge72 2.39", "Ge72": "H73 1.52, F75 1.75, F74 1.76, Si46 2.39", "O76": "H77 0.96, H78 0.97", "H77": "O76 0.96"}, "loewdin_charges_e": {"Si46": 0.01, "Ge72": 1.14, "O76": -0.69, "H77": 0.41, "mean of all atoms": 0.04}, "gap_eV": {"r²SCAN+rVV10": 1.42, "HSE06-D3(BJ)": 1.85}, "dipole_e_Å": -0.23}, {"state": "the saddle", "is": "a saddle", "energy_eV": 1.61, "lengths_Å": {"Ge72–O76": 1.89, "Si46–H77": 1.92, "O76–H77": 1.16, "Ge72–Si46": 3.01}, "angles_deg": {"H77–O76–Ge72": 85, "Si46–Ge72–O76": 72, "O76–H77–Si46": 157, "Ge72–Si46–H77": 45}, "imaginary_wavenumber_per_cm": 991, "stiff_vibrations_per_cm": [1536, 2148, 3670], "bonded_neighbours_Å": {"Si46": "Si45 2.35, Si37 2.35, Si43 2.36", "Ge72": "H73 1.51, F74 1.72, F75 1.73, O76 1.89", "O76": "H78 0.97, H77 1.16, Ge72 1.89", "H77": "O76 1.16"}, "loewdin_charges_e": {"Si46": -0.19, "Ge72": 1.46, "O76": -0.62, "H77": 0.27, "mean of all atoms": 0.04}, "gap_eV": {"r²SCAN+rVV10": 1.42, "HSE06-D3(BJ)": 1.84}, "dipole_e_Å": 0.06}, {"state": "the path's end", "is": "a minimum", "energy_eV": -0.07, "lengths_Å": {"Ge72–O76": 1.74, "Si46–H77": 1.5, "O76–H77": 2.9, "Ge72–Si46": 4.14}, "stiff_vibrations_per_cm": [2155, 2251, 3825], "bonded_neighbours_Å": {"Si46": "H77 1.50, Si37 2.34, Si45 2.35, Si43 2.35", "Ge72": "H73 1.50, F75 1.72, F74 1.72, O76 1.74", "O76": "H78 0.96, Ge72 1.74", "H77": "Si46 1.50"}, "loewdin_charges_e": {"Si46": 0.16, "Ge72": 1.58, "O76": -0.73, "H77": -0.07, "mean of all atoms": 0.04}, "gap_eV": {"r²SCAN+rVV10": 1.42, "HSE06-D3(BJ)": 1.85}, "dipole_e_Å": -0.06}, {"state": "the surface after the step", "is": "a minimum", "lengths_Å": {"Si46–H77": 1.5}, "stiff_vibrations_per_cm": [2145], "bonded_neighbours_Å": {"Si46": "H77 1.50, Si37 2.35, Si45 2.35, Si43 2.35", "H77": "Si46 1.50"}, "loewdin_charges_e": {"Si46": 0.15, "H77": -0.05, "mean of all atoms": 0.04}, "gap_eV": {"r²SCAN+rVV10": 1.42, "HSE06-D3(BJ)": 1.85}, "band_edges_from_the_vacuum_eV": {"r²SCAN+rVV10": {"highest_filled": -5.04, "lowest_empty": -3.62}, "HSE06-D3(BJ)": {"highest_filled": -5.27, "lowest_empty": -3.43}}, "dipole_e_Å": 0.0}, {"state": "the leaving gas", "is": "a molecule of GeH₂OF₂", "lengths_Å": {"Ge72–O76": 1.74}, "stiff_vibrations_per_cm": [2258, 3830], "bonded_neighbours_Å": {"Ge72": "H73 1.50, F75 1.72, F74 1.72, O76 1.74", "O76": "H78 0.96, Ge72 1.74"}, "loewdin_charges_e": {"Ge72": 1.61, "O76": -0.73, "mean of all atoms": 0.05}, "homo_lumo_gap_eV": {"r²SCAN+rVV10": 7.61, "HSE06-D3(BJ)": 8.67}}]}, "structures": {"about": "Positions in Å of the reacting groups and the atoms that hold them, with the vacuum along +z. The minima and saddles are r²SCAN+rVV10's. The slab is periodic in its plane, so two bonded atoms may be printed a cell apart.", "the path's start": "Si37 5.78 5.56 13.79; Si43 1.91 5.55 13.77; Si45 3.84 2.21 13.79; Si46 3.85 4.45 14.51; Ge72 3.53 4.33 16.87; H73 3.21 5.42 17.88; F74 2.08 3.33 16.91; F75 4.64 3.19 17.61; O76 5.81 5.59 17.57; H77 6.54 5.97 17.07; H78 6.12 4.73 17.87", "the saddle": "Si37 5.74 5.54 13.75; Si43 1.95 5.54 13.80; Si45 3.83 2.24 13.79; Si46 3.86 4.44 14.63; Ge72 2.89 4.73 17.47; H73 2.14 5.98 17.04; F74 2.24 3.16 17.20; F75 2.80 4.73 19.20; O76 4.79 4.71 17.49; H77 4.69 4.47 16.36; H78 5.19 4.04 18.06", "the path's end": "Si37 5.77 5.55 13.75; Si43 1.92 5.55 13.78; Si45 3.84 2.21 13.78; Si46 3.86 4.44 14.52; Ge72 2.24 4.66 18.33; H73 1.94 5.87 17.48; F74 1.94 3.18 17.49; F75 1.18 4.55 19.67; O76 3.88 4.66 18.90; H77 3.91 4.45 16.01; H78 4.08 3.91 19.48"}, "run_times": ["relaxations with the learned potential PET-MAD and D3(BJ) (75 atoms): 39 s on 8 vCPUs (AMD EPYC).", "r²SCAN+rVV10 relaxation, with the learned potential PET-MAD choosing the steps, 11 runs (72 to 78 atoms): 34 to 76 s each on 16 vCPUs (AMD EPYC, Intel Xeon).", "r²SCAN+rVV10 single point, with a search for lower electronic states, 14 runs (72 to 78 atoms): 47 to 139 s each on 16 vCPUs (AMD EPYC, Intel Xeon).", "search for the step's paths with the learned potential PET-MAD and D3(BJ) (78 atoms): 791 s on 16 vCPUs (AMD EPYC).", "starts for a second search with the learned potential PET-MAD and D3(BJ) (78 atoms): 144 s on 8 vCPUs (Intel Xeon).", "searches for saddles and their ends with a learned potential, and not DFT (78 atoms): 90 s on one shared H100.", "single points on a second search's paths with the learned potential PET-MAD and D3(BJ) (78 atoms): 50 s on 4 vCPUs (Intel Xeon).", "r²SCAN+rVV10 relaxation of a molecule in the DFT code, with the learned potential PET-MAD choosing the steps, 3 runs (3 to 6 atoms): 12 to 21 s each on 8 vCPUs (AMD EPYC).", "r²SCAN+rVV10 single point of a molecule in the DFT code, with a search for lower electronic states, 3 runs (3 to 6 atoms): 12 to 35 s each on 8 vCPUs (AMD EPYC).", "r²SCAN+rVV10 search for saddles and their ends in the DFT code, with the learned potential PET-MAD choosing the steps (78 atoms): 666 s on 16 vCPUs (AMD EPYC).", "search for the lowest product with the learned potential PET-MAD and D3(BJ) (78 atoms): 114 s on 16 vCPUs (Intel Xeon).", "first guesses at the step's saddles with the learned potential PET-MAD and D3(BJ) (78 atoms): 136 s on 16 vCPUs (Intel Xeon).", "relaxations with a learned potential, and not DFT (72 atoms): 18 s on one shared H100.", "checks of the proposed structures with the learned potential PET-MAD and D3(BJ) (78 atoms): 31 s on 8 vCPUs (Intel Xeon).", "rev-vdW-DF2 single point of a molecule in the DFT code, with a search for lower electronic states, 2 runs (3 to 6 atoms): 13 to 15 s each on 8 vCPUs (AMD EPYC).", "RPBE single point of a molecule in the DFT code, with a search for lower electronic states, 2 runs (3 to 6 atoms): 6 to 11 s each on 8 vCPUs (AMD EPYC).", "HSE06-D3(BJ) single point of a molecule in the DFT code, with a search for lower electronic states, 2 runs (3 to 6 atoms): 12 to 22 s each on 8 vCPUs (AMD EPYC).", "ωB97M-V single point of a molecule in the DFT code, with a search for lower electronic states, 2 runs (3 to 6 atoms): 32 to 55 s each on 8 vCPUs (AMD EPYC).", "rev-vdW-DF2 single point, with a search for lower electronic states (75 atoms): 38 s on 16 vCPUs (AMD EPYC).", "RPBE single point, with a search for lower electronic states (75 atoms): 35 s on 16 vCPUs (AMD EPYC).", "HSE06-D3(BJ) single point, with a search for lower electronic states (75 atoms): 14 s on one H200.", "ωB97M-V single point, with a search for lower electronic states (75 atoms): 39 s on one H200.", "rev-vdW-DF2 single points on 4 structures in the DFT code, with a search for lower electronic states (78 atoms): 354 s on 16 vCPUs (Intel Xeon).", "RPBE single points on 4 structures in the DFT code, with a search for lower electronic states (78 atoms): 149 s on 16 vCPUs (Intel Xeon).", "HSE06-D3(BJ) single points on 4 structures in the DFT code, with a search for lower electronic states (78 atoms): 52 s on one H200.", "ωB97M-V single points on 4 structures in the DFT code, with a search for lower electronic states (78 atoms): 163 s on one H200.", "r²SCAN+rVV10 force constants by finite differences in the DFT code, 5 runs (72 to 78 atoms): 186 to 1,073 s each on 16 vCPUs (AMD EPYC, Intel Xeon).", "r²SCAN+rVV10 force constants by finite differences in the DFT code, 2 runs (3 to 6 atoms): 34 to 88 s each on 8 vCPUs (AMD EPYC).", "single points of a molecule or a capped cluster in HSE06-D3(BJ), ωB97M-V, r²SCAN+rVV10, in a triple-zeta basis, in the DFT code, 7 runs (3 to 20 atoms): 4 to 20 s each on 8 vCPUs (AMD EPYC).", "CCSD(T) of a molecule or a capped cluster in a triple-zeta basis, with MP2 in a quadruple-zeta one, in the DFT code, 4 runs (17 to 20 atoms): 70 to 214 s each on 16 vCPUs (AMD EPYC, Intel Xeon).", "CCSD(T) of a molecule or a capped cluster in a triple-zeta basis, with MP2 in a quadruple-zeta one, in the DFT code, 3 runs (3 to 14 atoms): 4 to 48 s each on 8 vCPUs (AMD EPYC)."]}